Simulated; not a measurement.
{"formula": "TlBrF2", "space_group": "C2/m", "property": "relaxed structure and formation energy", "method": {"name": "r²SCAN+rVV10", "program": "our DFT code", "known_error": "On layered crystals in our tests, it missed measured formation enthalpies by 0.08 eV per atom and volumes by 1.9% on average; but in 131 F-rich crystals, r²SCAN+rVV10, mostly without a U, made every volume smaller than the measured one, by 6% on average. Its competing phases and elements may have used any of our builds. Put on one zero, their energies agreed within 0.13 meV per atom in nine of ten, but about one magnetic run in fifty ended in another state."}, "notes": ["The values with spin–orbit coupling rest on a further run, with no atom moved. All the others leave it out. In our tests on six compounds, our DFT code and VASP differed by 0.01 eV per atom on average in the coupling's effect on the formation energy.", "The hull is built from a list of measured and predicted phases of these elements, in the same method. Most of those were relaxed by a learned potential and then loosely by DFT, which in a few left the potential's cell as it was.", "Without spin–orbit coupling, which lowers free atoms of Tl, Pb, Bi and Po, the cohesive energy is too high.", "The formation energy is relative to hcp Tl, solid Br₂ and F₂ molecules.", "Our list of phases has no other structure of this formula, so none was compared.", "The gap of a halide in r²SCAN+rVV10 is typically 25 to 35% too narrow, by our tests."], "structure": {"cell": {"a": 5.649, "b": 11.596, "c": 5.147, "beta": 95.97}, "sites": [["Tl", "4g", 0, 0.162, 0], ["Br", "4i", 0.2479, 0, 0.2829], ["F", "8j", 0.1958, 0.3001, 0.2249]], "relaxed_in": "r²SCAN+rVV10", "before_relaxation": {"source": "a calculated one, made by putting other elements into a structure from the Materials Project or the Crystallography Open Database and relaxing it with the learned potential PET-OMat", "space_group": "C2/m", "cell": {"a": 5.9, "b": 11.69, "c": 6.152, "beta": 103.29}, "sites": [["Tl", "4g", 0, 0.1641, 0], ["Br", "4i", 0.2235, 0, 0.2833], ["F", "8j", 0.2241, 0.3015, 0.1923]]}}, "values": {"formation_energy_eV_per_atom": -1.511, "energy_above_hull_meV_per_atom": 58, "cohesive_energy_eV_per_atom": 2.91, "band_gap_eV": 1.81, "gap_is_direct": false, "least_direct_gap_eV": 1.98, "density_g_per_cm3": 6.38, "volume_Å3_per_atom": 20.96, "magnetic_order": "none", "formation_energy_with_spin_orbit_eV_per_atom": -1.484, "band_gap_with_spin_orbit_eV": 1.79, "least_direct_gap_with_spin_orbit_eV": 1.92, "dimensions_of_bonding": 2, "is_polar": false, "nearest_neighbours_Å": {"Tl–F": 2.2, "Tl–Br": 2.68}, "neighbours": {"Tl": "4 F (2 at 2.20 and 2 at 2.21 Å) and 2 Br at 2.68 Å [TlF₄Br₂ octahedron, angles 76 to 104°]", "Br": "2 Tl at 2.68 Å (89° apart)", "F": "2 Tl at 2.20 and 2.21 Å (104° apart)"}, "shortest_distances_of_other_pairs_Å": {"Tl–Tl": 3.48}, "lowest_mixture_of_other_formulas": [{"formula": "TlF3", "space_group": "Pnma", "share_of_atoms": 0.667, "formation_energy_eV_per_atom": -2.064, "structure_is_from": "the Materials Project"}, {"formula": "TlBr3", "space_group": "C2/m", "share_of_atoms": 0.333, "formation_energy_eV_per_atom": -0.577, "structure_is_by_analogy": true}], "energy_above_that_mixture_meV_per_atom": 58}, "notes_on_the_results": {"notes": ["DFT reaches this structure both by itself and after a learned potential has taken the relaxation's first steps. No distortion of lower symmetry was looked for, except any that an order of spins or orbitals brings, so the crystal may be unstable against one.", "Through its 2 Br and 4 F, Tl shares edges with 3 Tl.", "The strongest bonds, judged by their lengths, form layers, and the shortest contact between those is F–F at 3.06 Å.", "No moments survive from a start with parallel spins.", "The band gap is indirect, from a point near k = (0.46, 0, −0.53) to Γ. The least direct gap lies at Γ. Here k is in the reciprocal axes of the conventional cell."]}, "run_times": {"relaxation_and_ground_state": ["Our DFT code, r²SCAN+rVV10 single point, 3 runs (8 atoms): from 6 s (36 k-points) to 13 s (60 k-points, spin-polarised) on 4 vCPUs (Intel Xeon), summing to 31 s.", "Our DFT code, r²SCAN+rVV10 relaxation, 4 runs (8 atoms): from 7 s (36 k-points, 2 steps) to 19 s (60 k-points, 10 steps) on 4 vCPUs (Intel Xeon), summing to 49 s.", "Our DFT code, r²SCAN+rVV10 relaxation (8 atoms, 240 k-points, 2 steps): 9 s on 16 vCPUs (AMD EPYC).", "Our DFT code, r²SCAN+rVV10 single point with band energies (8 atoms, 64 k-points, bands at 120 k-points): 6 s on 16 vCPUs (AMD EPYC).", "Our DFT code, r²SCAN+rVV10 single point with band energies (8 atoms, 64 k-points, bands at 21 k-points): 8 s on 4 vCPUs (Intel Xeon).", "Our DFT code, r²SCAN+rVV10+SOC single point with band energies (8 atoms, 36 k-points, bands at 11 k-points): 6 s on 16 vCPUs (Intel Xeon).", "Together these used 11 vCPU-minutes."]}}